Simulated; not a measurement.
{"material": "amorphous La₇₁Zr₂₉ oxide", "nominal_atomic_percent": {"La": 26.84, "O": 62.19, "Zr": 10.96}, "how_its_cells_were_made": "The learned potential PET-MAD-S 1.6 cooled 6 melts of about 100 atoms (starting temperature 4000 to 4400 K) at 89 to 97 K/ps, with its pressure corrected to DFT's, to 45% of their starting temperature, and then to 300 K in a few ps. VASP, in r²SCAN+rVV10 without spin, then relaxed each glass's atoms and volume at 0 K. Springs kept the hot anions from pairing. So fast a quench leaves more disorder than a real glass has, and the composition may really crystallise or unmix.", "cell": "Number 1 of 6. One cell's values scatter about the glass's.", "atoms_in_the_cell": {"La": 26, "O": 61, "Zr": 11}, "structure": {"method": "A learned potential's quench, last relaxed in r²SCAN+rVV10 by our DFT code.", "cubic_cell_side_angstrom": 11.408, "positions_angstrom": {"La": [[5.93, 3.94, 2.91], [8.54, 5.53, 0.35], [3.97, 1.99, 10.75], [4.57, 1.7, 6.65], [0.45, 2.15, 6.55], [0.18, 5.82, 5.88], [9.65, 10.11, 10.95], [0.47, 1.81, 10.48], [8.26, 6.74, 3.66], [2.67, 10.06, 0.22], [2.35, 3.07, 3.13], [0.62, 8.18, 2.7], [7.91, 4.52, 6.24], [4.07, 5.46, 0.33], [10.36, 9.63, 6.1], [7.89, 1.26, 4.6], [6.04, 9.6, 5.88], [3.99, 7.49, 3.14], [4.39, 7.43, 8.85], [8.27, 1.55, 8.17], [6.04, 10.65, 9.74], [0.55, 8.04, 9.3], [8.23, 1.95, 0.69], [0.69, 5.5, 0.35], [8.1, 7.64, 8.38], [4.46, 5.41, 5.88]], "O": [[7.96, 10.93, 1.44], [6.78, 0.3, 6.7], [3.25, 10.54, 6.3], [7.23, 10.37, 3.93], [1.73, 3.77, 10.4], [0.38, 7.96, 6.83], [4.68, 8.61, 10.89], [7.58, 8.96, 10.54], [9.96, 8.36, 4.0], [10.63, 10.06, 1.87], [0.49, 3.52, 1.8], [8.26, 8.04, 1.64], [5.8, 6.35, 1.7], [9.85, 9.14, 8.7], [0.75, 8.34, 0.22], [2.56, 8.88, 8.24], [4.05, 3.4, 1.31], [5.59, 9.07, 2.07], [2.66, 1.6, 5.16], [10.51, 5.93, 2.07], [9.89, 3.77, 10.98], [6.15, 2.96, 5.33], [0.94, 10.59, 9.81], [8.08, 8.42, 6.19], [9.82, 11.19, 4.11], [1.22, 9.63, 4.84], [3.86, 11.29, 9.33], [2.05, 1.67, 8.38], [2.27, 0.91, 0.31], [10.5, 2.37, 8.61], [9.62, 5.22, 4.69], [6.16, 5.6, 7.73], [2.7, 6.3, 7.29], [3.91, 4.76, 3.78], [4.28, 7.95, 5.51], [1.33, 0.76, 3.1], [3.51, 3.7, 7.14], [8.2, 3.9, 8.66], [4.28, 4.39, 9.68], [0.41, 11.3, 6.98], [0.55, 4.44, 7.79], [6.49, 6.37, 10.39], [4.61, 11.28, 3.87], [2.39, 6.32, 9.97], [5.99, 8.92, 8.13], [9.59, 5.76, 7.45], [6.81, 3.78, 11.29], [8.28, 4.45, 2.38], [10.38, 0.87, 0.56], [1.86, 7.05, 4.59], [6.53, 5.69, 4.64], [10.35, 6.21, 10.1], [8.19, 0.41, 10.15], [9.59, 2.16, 2.89], [6.65, 1.66, 2.56], [5.17, 0.14, 0.45], [5.93, 2.3, 8.8], [9.19, 2.43, 6.11], [2.68, 9.52, 2.58], [2.46, 6.46, 1.69], [0.47, 3.76, 4.54]], "Zr": [[2.44, 4.63, 8.62], [2.32, 8.41, 6.14], [6.39, 8.02, 0.52], [2.12, 11.04, 8.21], [6.29, 4.27, 9.37], [5.89, 11.11, 2.29], [10.17, 4.44, 8.94], [10.9, 0.61, 2.51], [10.38, 4.08, 3.07], [8.84, 9.73, 2.85], [2.63, 11.08, 4.32]]}}, "density": {"method": "The volume that VASP's r²SCAN+rVV10 gave after the learned potential's quench.", "known_error": "It was 4% from the measured density (root mean square) in 45 oxide glasses and dense films.", "g_per_cm3": 6.25}, "thermal_conductivity": {"method": "Calculated by the harmonic theory of Allen and Feldman, in r²SCAN+rVV10 without spin, by our plane-wave PAW DFT code. That relaxed the cell's atoms again at its volume, to 0.003 eV/Å, and found its force constants by perturbation theory, at 500 eV and Γ. They were interpolated to 4×4×4 wavevectors, with the long-ranged forces of the Born charges. A mode's diffusivity sums its couplings to the others by the heat flux, and we gave that sum's delta function a Gaussian's standard deviation of 0.91 meV, which is four spacings of the lower half of the modes. The modes have Bose–Einstein statistics, and the structure is frozen at every temperature. Anharmonicity, the long free paths of sound waves, any electrons' heat and a film's interfaces are left out.", "known_error": "It usually reads low, and it failed its check on films. For about 55 bulk oxide glasses at room temperature, it gave a median 0.8 of the measured value, and 0.65 to 1.1 for eight in ten. About a quarter of those were measured as diffusivities, which we multiplied by our own heat capacities. For 19 oxide and nitride films the median was 0.8 too, but that range was 0.5 to 1.6, and it predicted the changes between one laboratory's films no better than assuming none. In–Zn and In–Ga–Zn oxides read 0.45 to 0.75, and no oxide of Hf or Zr could be checked. Other temperatures are nearly unchecked, and the cold values can be much lower still, as Si₃N₄'s was at 100 K.", "cautions": ["Some of these results are doubtful; see the notes after them."], "at_300_k_w_per_m_k": 0.803, "along_x_y_and_z_at_300_k_w_per_m_k": [0.819, 0.768, 0.822], "by_temperature_w_per_m_k": {"100 K": 0.449, "150 K": 0.596, "200 K": 0.694, "250 K": 0.759, "300 K": 0.803, "400 K": 0.854, "500 K": 0.881, "600 K": 0.897}, "notes_on_the_results": {"cautions": ["In this cell, some interpolated modes away from Γ are imaginary, and are left out."]}}, "dielectric_response": {"method": "Perturbation theory in r²SCAN+rVV10 by our DFT code, on a shifted 2×2×2 mesh, with the ions' part from the harmonic modes at Γ. One soft mode can dominate that part in a cell.", "known_error": "These weren't themselves checked against measurements. In 356 oxide cells both constants were a median 2% above those of a method in VASP, whose static constant erred by about 25% against measured oxides. That one was 1.6 to 1.8 times too high for five of nine films with much La or Zr, and only 0.4 to 0.6 of the four highest measured constants, those of Nb₂O₅, SrTa₂O₆, LaLuO₃ and a bismuth borate.", "electronic_dielectric_constant": 4.51, "static_dielectric_constant": 30.7, "mean_born_charges_e": {"La": 4.15, "O": -2.66, "Zr": 4.96}}, "run_times": ["r²SCAN+rVV10 relaxation, perturbation theory with a field and Allen–Feldman sums in our DFT code (98 atoms): 745 s on 16 vCPUs (AMD EPYC)."]}